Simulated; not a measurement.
{"formula": "Ca2Rh4CuAs3", "space_group": "P-4m2", "property": "relaxed structure and formation energy", "method": {"name": "r²SCAN", "program": "dft", "known_error": "On compounds other than oxides and halides in our tests, it missed measured formation enthalpies by 0.06 eV per atom and volumes by 1.6% on average. Its competing phases and elements may have used any of our builds. Put on one zero, their energies agreed within 0.13 meV per atom in nine of ten, but about one magnetic run in fifty ended in another state."}, "notes": ["A learned potential took the relaxation's first steps, and DFT finished it. No distortion of lower symmetry was looked for, except any that an order of spins or orbitals brings, so the crystal may be unstable against one.", "The hull is built from a list of measured and predicted phases of these elements, in the same method. Most of those were relaxed by a learned potential and then loosely by DFT, which in a few left the potential's cell as it was.", "In our tests the cohesive energies of 22 transition metals missed by 0.4 eV per atom on average, and a compound carries its elements' errors in proportion.", "The states at the Fermi level are averaged over about 0.1 eV.", "A label such as Rh1 counts that element's sites, in the structure's order.", "Our list of phases has no other structure of this formula, so none was compared."], "structure": {"cell": {"a": 4.151, "c": 10.086}, "sites": [["Ca", "2g", 0, 0.5, 0.2604], ["Rh", "1a", 0, 0, 0], ["Rh", "1b", 0.5, 0.5, 0], ["Rh", "2g", 0, 0.5, 0.6296], ["Cu", "1c", 0.5, 0.5, 0.5], ["As", "1d", 0, 0, 0.5], ["As", "2g", 0, 0.5, 0.864]], "relaxed_in": "r²SCAN", "before_relaxation": {"source": "a calculated one from the Alexandria database", "space_group": "P-4m2", "cell": {"a": 4.169, "c": 10.305}, "sites": [["Ca", "2g", 0, 0.5, 0.2599], ["Rh", "1a", 0, 0, 0], ["Rh", "1b", 0.5, 0.5, 0], ["Rh", "2g", 0, 0.5, 0.632], ["Cu", "1c", 0.5, 0.5, 0.5], ["As", "1d", 0, 0, 0.5], ["As", "2g", 0, 0.5, 0.8646]]}}, "values": {"formation_energy_eV_per_atom": -0.767, "energy_above_hull_meV_per_atom": 35, "cohesive_energy_eV_per_atom": 4.61, "band_gap_eV": 0.0, "states_at_fermi_level_per_eV_per_atom": 0.58, "unenhanced_sommerfeld_coefficient_mJ_per_K2_per_mol_of_atoms": 1.36, "density_g_per_cm3": 7.45, "volume_Å3_per_atom": 17.38, "magnetic_order": "none", "dimensions_of_bonding": 3, "is_polar": false, "nearest_neighbours_Å": {"Rh–As": 2.36, "Rh–Cu": 2.45, "Ca–Rh": 3.14}, "neighbours": {"Ca": "8 Rh (4 at 3.14 and 4 at 3.35 Å), 2 Cu at 3.19 Å and 6 As at 3.19 Å [CaAs₆ trigonal prism]", "Rh1 and Rh2": "4 As at 2.49 Å, 4 Rh at 2.93 Å and 4 Ca at 3.35 Å [RhAs₄ tetrahedron]", "Rh3": "3 As (1 at 2.36 and 2 at 2.45 Å), 2 Cu at 2.45 Å and 4 Ca at 3.14 Å", "Cu": "4 Rh at 2.45 Å, 4 As at 2.93 Å and 4 Ca at 3.19 Å", "As1": "4 Rh at 2.45 Å, 4 Cu at 2.93 Å and 4 Ca at 3.19 Å", "As2": "5 Rh (1 at 2.36 and 4 at 2.49 Å) and 4 Ca at 3.19 Å"}, "lowest_mixture_of_other_formulas": [{"formula": "Ca5Rh19As12", "space_group": "P-62m", "share_of_atoms": 0.654, "formation_energy_eV_per_atom": -0.804, "structure_is_by_analogy": true}, {"formula": "Ca3Rh2As2", "space_group": "Pbcm", "share_of_atoms": 0.191, "formation_energy_eV_per_atom": -1.043, "structure_is_from": "Alexandria"}, {"formula": "CaCuAs", "space_group": "P6_3/mmc", "share_of_atoms": 0.082, "formation_energy_eV_per_atom": -0.946, "structure_is_from": "the Materials Project"}, {"formula": "Cu", "share_of_atoms": 0.073}], "energy_above_that_mixture_meV_per_atom": 35}, "notes_on_the_results": {"notes": ["Through its 6 As, Ca shares faces with 2 Ca, edges with 2 Ca, 9 Rh and 2 Cu, and corners with 8 Ca (Ca–As–Ca 125 to 134°), 10 Rh and 4 Cu. Through their 4 As, Rh1 and Rh2 each share edges with 4 Ca and 4 Rh, and corners with 8 Ca and 8 Rh (Rh–As–Rh 113 to 123°). Through its 3 As, Rh3 shares edges with 5 Ca and 2 Cu, and corners with 2 Ca, 10 Rh (Rh–As–Rh 107 to 123°) and 4 Cu. Through its 4 As, Cu shares edges with 4 Ca, 4 Rh and 4 Cu, and corners with 8 Ca, 8 Rh and 4 Cu (Cu–As–Cu 180°).", "The formation energy is relative to fcc Ca, fcc Rh, fcc Cu and black As (not its usual form).", "No lower state came from starting with parallel or opposed spins."]}, "run_times": {"relaxation_and_ground_state": ["The learned potential PET-MAD, first guess at the structure, which DFT may not use (10 atoms): 11 s on 4 vCPUs (Intel Xeon).", "r²SCAN single point, 12 runs: from 11 s (10 atoms, 196 k-points, light settings) to 60 s (20 atoms, 98 k-points, spin-polarised, light settings) on 4 vCPUs (AMD EPYC), summing to 4.9 min.", "r²SCAN single point (20 atoms, 108 k-points, spin-polarised, light settings): 22 s on 16 vCPUs (AMD EPYC).", "r²SCAN relaxation, 2 runs (10 atoms): 13 s (256 k-points, 6 steps) and 17 s (486 k-points, 5 steps) on 16 vCPUs (AMD EPYC).", "r²SCAN single point with band energies (10 atoms, 256 k-points, bands at 126 k-points): 13 s on 16 vCPUs (AMD EPYC).", "Together these used 38 vCPU-minutes."]}}